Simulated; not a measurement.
{"formula": "ScTaIr2", "space_group": "Pm", "property": "orbital make-up of the electronic states", "method": {"name": "r²SCAN, with Löwdin's projections of the states", "program": "our DFT code", "known_error": "In our tests on 61 crystals, our DFT code and VASP agreed within 0.05 eV on a centre and 1 point on a share nine times in ten, but another choice of orbitals often changes a share by 10 to 60% of itself, and typically moves a centre by 0.1 eV, or by 0.3 for an early metal's d and 0.7 for a metal's p."}, "notes": ["Our DFT code projects the states on free atoms' orbitals, made orthogonal by Löwdin's method, and our own script averages over energy, so counts and shares are approximate.", "A shell's centre is the mean energy of the middle 80% of its filled states, over all its element's atoms, and its marks are the means around their 10% and 90% points. Its count includes its share of the bonds, so a formally empty shell has one too.", "Energies are from the Fermi level, and states are counted down to −12 eV, or −17 for Sc 3d and Ta 5d. A shell may have gaps between its marks, so its centre is a mean and needn't be a level. Weight in a distant band can pull a mark far out, and the centre too.", "Densities of states are of both spins, and are converged to about 5%, except beside narrow peaks and in dips. Those at the Fermi level are averaged over about 0.1 eV, so beside a steep edge they take in its tail.", "The rest of the states lies in shells that aren't named, such as most elements' outer s, or in no orbital, as between the atoms. Most metals' empty p shells aren't projected on, so their neighbours' counts and shares take in part of that weight.", "The d shell of Sc is wide enough to take in part of the neighbours' states, so its weight in the filled states and at the Fermi level can be too high.", "These states are calculated without spin–orbit coupling, which would split Ir 5d and Ta 5d."], "values": {"filled_shells": {"Sc 3d": {"electrons_per_atom": 1.9, "centre_eV": -2.87, "lower_mark_eV": -5.2, "upper_mark_eV": -0.6}, "Ta 5d": {"electrons_per_atom": 3.9, "centre_eV": -3.09, "lower_mark_eV": -5.5, "upper_mark_eV": -0.5}, "Ir 5d": {"electrons_per_atom": 8.0, "centre_eV": -3.21, "lower_mark_eV": -5.0, "upper_mark_eV": -1.4}}, "states_at_the_fermi_level_per_eV_per_atom": 0.49, "mean_states_per_eV_per_atom_in_ranges_from_the_fermi_level": {"−1.5 to 0 eV": 0.63, "−0.3 to 0 eV": 0.55, "0 to 0.3 eV": 0.5, "0 to 1.5 eV": 0.59}, "shares_at_the_fermi_level_percent": {"Ta 5d": 39, "Ir 5d": 31, "Sc 3d": 11, "the rest": 18}, "states_at_the_fermi_level_per_eV_per_atom_of_its_element": {"Sc 3d": 0.22, "Ta 5d": 0.76, "Ir 5d": 0.31}}, "structure": {"cell": {"a": 2.971, "b": 4.578, "c": 4.856, "beta": 95.19}, "sites": [["Sc", "1a", 0, 0, 0], ["Ta", "1b", 0.103, 0.5, 0.5605], ["Ir", "1a", 0.5811, 0, 0.4763], ["Ir", "1b", 0.4983, 0.5, 0.0709]], "relaxed_in": "r²SCAN", "starting_structure": "a calculated one from the Alexandria database"}, "ground_state": {"method": "r²SCAN", "program": "our DFT code", "energy_above_hull_meV_per_atom": 85, "magnetic_order": "none"}, "notes_on_the_results": {"notes": ["Within 1.5 eV of the Fermi level the density of states, per eV and atom and averaged over about 0.1 eV, is highest (0.86) at the lower end of that range. Within 1.5 eV of the Fermi level it is lowest (0.43) at −1.05 eV."]}, "run_times": {"this_property": ["Our DFT code, r²SCAN single point with density of states (4 atoms, 768 k-points, 4,312-point k-mesh for the density of states): 39 s on 16 vCPUs (Intel Xeon)."]}}